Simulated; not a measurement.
{"film": "amorphous InGaZnO₄ of low density (5.24 g/cm³)", "defect": "one added H", "method": "Plane-wave PAW DFT in VASP 6.6.1, with the potentials In_d, Ga_d_GW, Zn, O and H, at 450 eV, in a periodic amorphous cell of about 72 metal atoms, made self-consistent at the one k-point (¼, ¼, ¼). Each run begins with a rough one in PBEsol, which in a charged cell gives a BRMIX warning, as it starts from neutral atoms. Every run is a single point at a structure that r²SCAN relaxed in our DFT code, in a cell that a learned potential had quenched. A defect's structure is a minimum from a search about one site. It needn't be the lowest there, nor its charge the stable one. The cell has one defect for about 100 O, and a uniform background cancels any charge. Its O are matched to the perfect film's by the least movement, which also names any vacant site, and a distance from the defect is from the nearest of that site and its H. r²SCAN and LAK are meta-GGAs, and HSE06 is a screened hybrid. A quadrupole coupling, as NMR sees it, is C_Q = eQV_zz/h, where V_zz is the largest principal value in size of the electric field gradient at the nucleus, with the atoms at rest and no spin. η is that tensor's asymmetry, from 0 to 1, and near 1 the sign of C_Q means little. Q is 2.85783 for ²H, −25.58 for ¹⁷O, 772 for ¹¹⁵In, 107 for ⁷¹Ga and 122 for ⁶⁷Zn, in mb (Pyykkö, Mol. Phys. 116, 1328, 2018), the last good to 8%. The cores are frozen, so their polarisation is left out. The atoms described are any H, any hydroxyl's O, the nearest metal to any H on metal and, where electrons are trapped, the nearby metal or pair of metals whose spheres gain most s electrons in r²SCAN. Beside an H, those must also match the metals that hold the electrons in our DFT code. If that leaves no O or no metal, the most changed one is added, which is that within 4 Å whose 1s level the defect moves most, up or down. In, Ga and Zn count as bonded to O within 2.65, 2.35 and 2.5 Å, and to H within 2.45, 2.2 and 2.25, and H to O within 1.3.", "film's_making": "The film is modelled by 8 cubic, periodic and stoichiometric cells of 168 atoms, with no surface and no hydrogen of their own. A learned potential cooled each from a melt, at 10 K/ps from 1,900 to 700 K, in a swollen box that it then released, which left it less dense, with wider voids. r²SCAN relaxed the cells to zero pressure, though a cube keeps a shear stress of about 1 GPa, and aged them: it put a vacancy (neutral, and +2) or a proton at each O, or a hydride beside each metal atom, relaxed, undid that and relaxed again, and kept any form that was over 0.04 eV lower with no O–O or metal–metal bond. A wider search can still find lower ones. A sputtered or ALD film isn't made so, and its structure may differ.", "known_errors": "Against PySCF's r²SCAN with all electrons in 11 small molecules, the gradients at In, Ga and Zn were on average 10 to 12% too small with the usual potentials, and 2 to 4% with semicore ones, which free the next s and p shells. With either they were about 4% too small at O, and 3% too large at H. In four cells of amorphous InGaZnO₄, semicore potentials raised In's by 10%, Ga's by 9% and Zn's by 4%. No value here is corrected for that. In five defects' cells with the usual potentials, a cutoff of 600 eV or four k-points moved an element's in r²SCAN by under 1% on average. No larger cell was tried, and no second code has repeated a film.", "lab_check": "Against seven measured couplings of Zn, Ga and O in crystalline oxides and hydroxides, r²SCAN's median miss was 20%, which misses our bar of 15%, LAK's 20% and HSE06's 18%. r²SCAN's were 20 to 26% too small at three Ga, 43% at the one Zn, and up to 17% too large at three O. With semicore potentials, which we tried afterwards, its median miss was 18%. We found none at In or H, or in a film.", "series": "Quadrupole couplings: added H atoms in amorphous InGaZnO₄ of low density (5.24 g/cm³)", "cell": {"name": "cell 1, site 125", "atoms_with_no_defect": "In24 Ga24 Zn24 O96", "side_Å": 13.43, "film's_density_g/cm³": 5.24}, "charge": "−1", "hydrogen_is": "a hydroxyl", "atoms_within_4_Å_of_the_defect_or_described_below,_by_their_numbers_in_this_cell,_xyz_in_Å": "H 168: 0.00 0.00 0.00; O 111: -0.33 -0.63 -0.66; O 166: 2.12 -1.07 0.85; Zn 56: -2.26 -1.13 -0.21; In 5: 1.00 -2.42 -0.42; Zn 68: 0.46 -0.20 -2.64; O 160: -0.95 2.61 -0.13; O 112: 0.02 1.77 -2.38; Ga 44: -1.76 1.84 -1.56; O 125: -2.87 0.57 -0.88; Zn 53: 0.80 2.94 -0.92; In 4: 3.08 0.67 1.09; O 141: 1.85 -1.52 -2.34; O 122: 2.50 2.31 -0.19; O 157: -2.68 -2.16 1.31; O 147: 2.38 1.03 3.01; O 114: -1.23 -0.45 -3.77; O 133: 1.30 -3.49 1.46; In 2: -1.11 -3.95 -1.84", "about_this_form": ["A wider search in r²SCAN has since found a lower form at this site and charge.", "Its H is bonded as at charge +1, and metals nearby trap the two further electrons. Except in Ga-rich films with no In, such forms nearly always lie over their site's form at +1 in HSE06, even with the Fermi level at the conduction edge.", "The film doesn't go back once this defect is undone, so its changes include a lasting rearrangement."], "nuclei": [{"nucleus": "²H of atom 168", "is": "a hydroxyl's H", "neighbours_(and_how_many_O_each_metal_has)": "nearest O at 0.968 and 2.52 Å; its O has Zn at 2.04 Å (4 O), Zn at 2.18 Å (5 O), In at 2.24 Å (5 O)", "C_Q_MHz": {"r²SCAN": 0.301, "LAK": 0.302, "HSE06": 0.303}, "η": {"r²SCAN": 0.02, "LAK": 0.02, "HSE06": 0.03}}, {"nucleus": "¹⁷O of atom 111", "is": "a hydroxyl's O", "neighbours_(and_how_many_O_each_metal_has)": "Zn at 2.04 Å (4 O), Zn at 2.18 Å (5 O), In at 2.24 Å (5 O); H at 0.968 Å", "from_the_defect_Å": 0.97, "in_the_perfect_film": "Zn at 1.96 Å (4 O), In at 2.05 Å (5 O), In at 2.12 Å (5 O)", "moved_from_there_Å": 1.86, "in_the_perfect_film_in_r²SCAN": {"C_Q_MHz": 4.85, "η": 0.5}, "C_Q_MHz": {"r²SCAN": -6.63, "LAK": -6.92, "HSE06": -6.63}, "η": {"r²SCAN": 0.29, "LAK": 0.29, "HSE06": 0.28}}, {"nucleus": "¹¹⁵In of atom 2", "is": "a metal with a share of the trapped electrons", "neighbours": "O at 2.16, 2.19, 2.35 and 2.44 Å; nearest metal In at 2.97 Å", "from_the_defect_Å": 4.5, "in_the_perfect_film": "O at 2.10, 2.12, 2.12, 2.22 and 2.25 Å; nearest metal Zn at 3.04 Å", "moved_from_there_Å": 0.4, "s_electrons_gained_in_r²SCAN": 0.17, "in_the_perfect_film_in_r²SCAN": {"C_Q_MHz": 227, "η": 0.51}, "C_Q_MHz": {"r²SCAN": -247, "LAK": -258, "HSE06": -265}, "η": {"r²SCAN": 0.69, "LAK": 0.64, "HSE06": 0.7}}], "other_atoms_within_4_Å": {"columns": "the atom (and its neighbours), its distance from the defect in Å, C_Q in MHz in the perfect film in r²SCAN, the same here in r²SCAN, LAK and HSE06, and η here in r²SCAN", "rows": ["O 166 (In2Zn) 2.52 4.97 4.86 4.30 5.16 0.65", "Zn 56 (4 O) 2.54 23.0 -26.0 -26.2 -27.0 0.40", "In 5 (5 O) 2.65 -170 134 -146 -146 0.98", "Zn 68 (5 O, was 4 O) 2.69 -25.7 -20.1 -20.5 -21.0 0.47", "O 160 (Ga2Zn) 2.78 4.80 4.33 3.95 4.52 0.60", "O 112 (InGaZn2) 2.96 2.59 -2.88 -2.78 -2.99 0.56", "Ga 44 (4 O) 2.99 18.8 25.5 25.6 26.5 0.30", "O 125 (GaZn2) 3.05 5.86 4.79 4.48 4.94 0.91", "Zn 53 (4 O) 3.18 20.5 18.2 18.5 18.5 0.31", "In 4 (4 O, was 5 O) 3.34 263 262 257 278 0.65", "O 141 (InGaZn) 3.34 -5.33 -5.74 -5.37 -5.93 0.64", "O 122 (InGaZn2) 3.40 1.75 2.10 1.90 2.25 0.63", "O 157 (InGaZn) 3.68 4.73 4.93 4.51 5.17 0.41", "O 147 (InGaZn) 3.97 -4.39 4.44 -4.04 4.66 0.96", "O 114 (InGaZn2) 3.99 1.97 2.00 2.03 2.07 0.31", "O 133 (InGaZn) 4.00 3.36 4.50 4.11 4.67 0.29"]}, "run_times": ["r²SCAN ground state, with core levels and field gradients, in VASP, 2 runs (168 to 169 atoms): 1,010 to 1,159 s each on 16 vCPUs (AMD EPYC).", "LAK ground state, with core levels and field gradients, in VASP (169 atoms): 587 s on 16 vCPUs (AMD EPYC).", "HSE06 ground state, with core levels and field gradients, in VASP (169 atoms): 3,121 s on 16 vCPUs (AMD EPYC)."]}